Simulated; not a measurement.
{"material": "amorphous Zr₆₃Ti₂₇Al₁₀", "nominal_atomic_percent": {"Al": 10.0, "Ti": 27.0, "Zr": 63.0}, "how_its_cells_were_made": "The learned potential PET-MAD-S 1.6 cooled 6 melts of about 100 atoms (starting temperature 2200 to 2400 K) at 25 to 74 K/ps, with its pressure corrected to DFT's, to 45% of their starting temperature, and then to 300 K in a few ps. VASP, in r²SCAN at one k-point, without spin, then relaxed each glass's atoms and volume at 0 K. So fast a quench leaves more disorder than a real glass has, and the composition may really crystallise or unmix.", "cell": "Number 6 of 6. One cell's values scatter about the glass's.", "atoms_in_the_cell": {"Al": 10, "Ti": 27, "Zr": 63}, "structure": {"method": "A learned potential's quench, relaxed in r²SCAN by VASP.", "cubic_cell_side_angstrom": 12.796, "positions_angstrom": {"Al": [[1.73, 7.34, 1.38], [8.49, 7.59, 9.05], [1.02, 5.41, 9.34], [7.85, 9.92, 10.59], [0.19, 11.41, 12.65], [7.46, 7.62, 12.41], [9.0, 0.53, 5.15], [2.93, 11.42, 7.31], [3.6, 3.59, 10.38], [4.41, 4.64, 1.24]], "Ti": [[10.18, 1.72, 2.85], [4.0, 12.1, 11.99], [6.95, 9.37, 7.73], [7.78, 1.91, 7.49], [0.15, 10.94, 7.98], [1.46, 8.24, 8.72], [10.12, 8.27, 11.24], [2.02, 0.59, 12.49], [3.67, 6.08, 9.13], [7.62, 2.85, 4.11], [1.18, 3.32, 5.56], [2.39, 5.41, 12.11], [0.92, 11.7, 5.27], [7.69, 12.0, 7.15], [6.13, 0.54, 4.84], [5.57, 5.55, 3.62], [5.54, 3.0, 6.18], [2.23, 3.08, 0.72], [5.76, 1.27, 9.85], [6.27, 6.55, 7.74], [5.22, 0.46, 7.41], [1.33, 12.08, 2.36], [1.91, 9.12, 6.04], [12.37, 9.57, 10.32], [5.84, 8.03, 9.99], [5.43, 10.91, 5.87], [0.89, 0.84, 7.41]], "Zr": [[10.51, 0.47, 7.78], [12.58, 0.13, 10.17], [11.91, 8.99, 0.87], [0.6, 9.51, 3.45], [12.47, 6.86, 3.5], [8.28, 12.7, 9.72], [5.53, 9.77, 12.45], [2.14, 10.76, 10.3], [9.99, 3.05, 5.79], [11.42, 4.77, 10.87], [5.26, 11.1, 9.47], [7.06, 2.11, 1.54], [9.17, 4.57, 8.4], [4.61, 2.85, 3.44], [3.26, 8.11, 11.33], [10.38, 11.23, 11.42], [8.73, 9.92, 0.8], [2.99, 0.79, 9.5], [3.27, 10.79, 4.1], [1.45, 1.95, 2.99], [12.17, 3.32, 8.09], [8.07, 10.36, 4.87], [2.74, 10.06, 1.04], [0.28, 7.24, 11.52], [10.87, 11.17, 5.56], [11.36, 7.04, 8.84], [4.03, 5.56, 6.06], [2.34, 5.02, 3.2], [12.28, 1.53, 0.49], [2.7, 3.31, 7.76], [9.97, 10.08, 8.44], [6.78, 12.49, 12.31], [8.05, 12.3, 2.59], [12.1, 8.62, 6.42], [5.38, 5.63, 11.47], [7.59, 5.05, 5.86], [6.06, 8.12, 5.19], [12.12, 1.05, 4.82], [11.17, 11.68, 2.41], [7.57, 2.76, 11.28], [4.75, 7.45, 1.3], [4.16, 8.54, 7.63], [9.96, 6.69, 0.84], [4.7, 2.22, 12.47], [7.22, 5.1, 1.08], [10.18, 8.86, 3.36], [10.4, 2.21, 10.46], [9.5, 0.64, 0.3], [3.33, 7.72, 3.95], [9.37, 5.26, 3.45], [4.31, 0.14, 2.04], [1.25, 6.22, 6.46], [9.12, 7.73, 6.18], [12.77, 4.93, 0.89], [12.05, 3.9, 3.54], [7.53, 7.63, 2.72], [5.8, 10.26, 2.65], [5.98, 4.0, 8.89], [3.1, 0.94, 5.38], [11.17, 5.57, 6.12], [9.85, 3.62, 0.69], [8.52, 5.49, 10.97], [0.93, 2.85, 10.84]]}}, "density": {"method": "The volume that VASP's r²SCAN gave after the learned potential's quench.", "known_error": "Against 31 measured amorphous metals it was 3% high on average, and its root-mean-square error in a change was 9%.", "g_per_cm3": 5.79}, "resistivity": {"method": "Calculated by the Kubo–Greenwood formula, in r²SCAN without spin, by our plane-wave PAW DFT code, at 500 eV on a shifted 3×3×3 mesh. The formula's delta function is broadened to a half-width of 0.1 eV at 1/e of its height. The conductivity is averaged over the axes. The structure is VASP's relaxed one, with no thermal motion, so the temperature enters only by the Fermi function. Spin–orbit coupling, localisation beyond the cell, and a real sample's impurities, voids and surfaces are left out.", "known_error": "It narrowly missed our bar on 93 measured amorphous metals with under 40% of Mn, Fe and Co. It was about 10% low on average, and the root-mean-square error of the logarithm was 26% (32% among films), against 53% for one constant. By a split made afterwards, the 71 that are based on transition metals give 21% against 28%, with 83% of clearly different pairs in the right order, where our bar is 85%. All ten that measure over 300 µΩ cm came out at 0.4 to 0.7 of that. Only one of the 93 held nitrogen, and none was a boride or phosphide of an early transition metal.", "at_300_k_microohm_cm": 161.0, "at_other_broadenings_microohm_cm": {"0.05 eV": 166.0, "0.2 eV": 157.0, "0.4 eV": 151.0}, "notes_on_the_results": {"cautions": ["Among the checked alloys that were calculated at 100 to 200 µΩ cm, one constant did as well as this method (22%), so a small difference from another such alloy may not be real."]}}, "density_of_states": {"method": "Our sums over the same levels, in r²SCAN without spin, by our plane-wave PAW DFT code, each broadened by exp(−x²/s²) with s = 0.15 eV, and counting both spins.", "known_error": "It wasn't checked against measurements. A measured Sommerfeld coefficient is larger than the bare one, by the electrons' coupling to vibrations and spins.", "at_the_fermi_level_per_ev_and_atom": 1.1}, "run_times": ["r²SCAN ground state and Kubo–Greenwood sums in our DFT code (100 atoms): 346 s on 16 vCPUs (AMD EPYC)."]}